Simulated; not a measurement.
{"film": "amorphous Si₄O₅N₂", "guest": "Re", "method": "Plane-wave PAW DFT in our DFT code, at Γ, in fixed periodic cells with one added atom of the guest. Many starts were proposed by a learned potential, and r²SCAN found every structure here, with a cutoff of 330 eV, coarse grids and a held total spin. Energies are single points at those structures, with a free spin and the program's search for lower electronic states, in r²SCAN, r²SCAN+rVV10 and PBEsol at 570 eV, and in HSE06 and DD-PBE0 at 510 eV. (The cutoffs are smooth, and the program's warnings quote their upper ends, 10% higher.) Another method may prefer another site, spin or path than r²SCAN's. DD-PBE0 is PBE0 with 1/ε∞ of exact exchange, here 0.39. A full shell with a wide gap was tested for a magnetic state only in r²SCAN. There is no spin–orbit coupling, and no thermal or zero-point term. A cell's highest filled and lowest empty Kohn–Sham levels are given where they lie at the guest, shifted for its images, which can put them outside the gap.", "cells": "The film is modelled by 6 periodic cells, with no surface, which were chosen from 32 for a low energy, a wide gap and few dangling bonds. First learned NEP potentials quenched them from the melt at a median rate of about 4 K/ps and a chosen density, with springs against gas molecules, and the learned PET-MAD-S 1.6 annealed those. r²SCAN, in an earlier build of our DFT code, then aged each by keeping whichever of over 100 local disturbances lowered it, and r²SCAN+rVV10 relaxed it to zero stress. This record uses 2 of them.", "check_against_measurements": "We found no measured energy of solution or charge level to check these against. Ten ions' bonds in silica, two silicate glasses and As₂Se₃ were a mean of 3.7% from those in X-ray absorption, and mostly too long, which missed our mark of 3%. The measured ions have compensating charges nearby, which these lack, and six are in a glass of another composition.", "known_errors": "Cells scatter by a median 0.14 eV, and in 10 trials another seed's first search moved the stablest energy by a mean of 0.15 eV (each about 6% of a typical one), and at worst by 0.65 eV. In cells four times as large, 9 energies at charge +1 moved by a mean of 0.02 eV (about 1%), 16 at +2 by 0.10 eV (2%), and 10 at higher charges by 0.25 eV (5%), and at worst by 0.53 eV. About a tenth of charged sites have a potential that is centred away from the guest, and can be further off. VASP's r²SCAN, at the same structures, differed from 21 energies of solution by a mean of 0.04 eV (1.5%). A search twice as hard found a site over 0.1 eV lower for 16 of 81 charges, and ended that much higher for 3. Real films have rarer and deeper sites, and other defects, than a few small cells do, and their density may differ.", "film_alone": {"atoms_in_a_cell": {"N": 20, "O": 50, "Si": 40}, "density_g_per_cm3": 2.5, "r²SCAN_permittivity_at_Γ_as_a_median_of_three_cells": {"static": 4.71, "optical": 2.55}, "gap_at_Γ_eV": {"r²SCAN": 4.7, "r²SCAN+rVV10": 4.6, "PBEsol": 4.09, "HSE06": 5.65, "DD-PBE0": 7.7}}, "definitions": "An energy of solution is that of moving one atom from its own crystal (hcp Re, relaxed in each semilocal method on a dense mesh), or from the vacuum, to the lowest site found in a cell. Any electrons go to or from the middle of that method's gap. A real contact sets another Fermi level, and each eV higher adds the charge × 1 eV, so a negative energy needn't mean that the metal dissolves. A charge is the whole cell's, and needn't be the guest's oxidation state. Its images are corrected by Kumagai and Oba's scheme. Charges from 0 to +3 were tried. A learned potential relaxed over 100 starts in a cell, in its voids and its bonds, and at each charge r²SCAN relaxed the lowest few and some others. The guest replaces no atom, so a slow reaction with the film could end lower. A charge has values only if r²SCAN leaves no loose electron, hole or spin in the film in at least half of the cells, though the film's own bonds may take up or give a pair of electrons. A level under 0 or over the gap lies in a band. Two of the film's atoms count as bonded up to 0.33 Å over their covalent radii's sum, unless both are Si, Ge, B or P and they share two or more N, O or C neighbours. A bond is listed as broken or made only if their distance also changes by over 0.5 Å, and a metal's contacts with metals, Si or Ge aren't listed.", "stablest_charge_at_mid-gap": {"r²SCAN": "0", "r²SCAN+rVV10": "0", "PBEsol": "0", "HSE06": "0", "DD-PBE0": "0"}, "its_mean_energy_of_solution_eV": {"from_its_crystal": {"r²SCAN": 3.92, "r²SCAN+rVV10": 3.95, "PBEsol": 4.6}, "from_the_free_atom": {"r²SCAN": -3.58, "r²SCAN+rVV10": -4.01, "PBEsol": -4.19, "HSE06": -2.91, "DD-PBE0": -2.65}}, "references'_moments_μB": {"the_free_atom": 5.0}, "mean_charge_levels_over_the_valence_edge_eV": {"r²SCAN": {"+3/+2": -0.3, "+2/+1": 0.78, "+1/0": 1.74}, "r²SCAN+rVV10": {"+3/+2": -0.29, "+2/+1": 0.8, "+1/0": 1.75}, "PBEsol": {"+3/+2": -0.12, "+2/+1": 0.65, "+1/0": 1.28}, "HSE06": {"+3/+2": 0.3, "+2/+1": 1.39, "+1/0": 2.5}, "DD-PBE0": {"+3/+2": 1.27, "+2/+1": 2.51, "+1/0": 3.8}}, "methods_agree_on": {"the_stablest_charge": true, "the_sign_from_its_crystal": true, "the_sign_from_the_free_atom": true}, "by_charge": {"0": {"mean_from_its_crystal_eV": {"r²SCAN": 3.92, "r²SCAN+rVV10": 3.95, "PBEsol": 4.6}, "mean_from_the_free_atom_eV": {"r²SCAN": -3.58, "r²SCAN+rVV10": -4.01, "PBEsol": -4.19, "HSE06": -2.91, "DD-PBE0": -2.65}, "r²SCAN_lowest_sites": {"cell 1": {"from_its_crystal_eV": 4.79, "film's_bonds_changed": {"broken": {"Si–N": 1}}, "neighbours_Å": "N 1.99, Si 2.30, N 2.37", "guest's_Bader_charge_e": 0.19, "cell's_moment_μB": 3.0, "guest's_Hirshfeld_moment_μB": 2.57, "highest_filled_level": {"over_the_film's_valence_edge_eV": 2.58, "share_on_the_guest": 0.76}, "lowest_empty_level": {"over_the_film's_valence_edge_eV": 4.2, "share_on_the_guest": 0.68}, "atoms_within_3.6_Å_of_the_guest_xyz": "N -0.73 0.43 1.80; Si -1.68 -1.56 0.22; N 0.21 -0.56 -2.30; Si -2.46 0.28 1.98; O -3.02 -0.67 0.78; N -1.89 -2.36 -1.31; Si -0.54 0.82 -3.16; Si -0.67 -2.14 -2.44; Si 1.71 -1.58 -2.45; N -1.01 2.28 -2.29; O 2.90 -1.07 -1.47; Si -0.66 -0.04 3.45; O -1.78 -2.82 1.29"}, "cell 2": {"from_its_crystal_eV": 3.06, "film's_bonds_changed": {"broken": {"Si–N": 3, "Si–O": 1}, "made": {"Si–N": 1, "Si–O": 1}}, "neighbours_Å": "N 1.90, N 1.99, Si 2.34, Si 2.42", "guest's_Bader_charge_e": 0.35, "cell's_moment_μB": 1.0, "guest's_Hirshfeld_moment_μB": 0.86, "highest_filled_level": {"over_the_film's_valence_edge_eV": 1.34, "share_on_the_guest": 0.8}, "lowest_empty_level": {"over_the_film's_valence_edge_eV": 2.8, "share_on_the_guest": 0.56}, "atoms_within_3.6_Å_of_the_guest_xyz": "N 1.42 -1.27 -0.11; N -1.58 1.21 0.00; Si -1.48 0.75 -1.65; Si 1.50 1.42 1.26; O 0.36 1.56 2.45; Si 2.34 -1.55 -1.58; O 2.63 0.51 2.04; O -2.77 -0.15 -2.09; Si -2.80 1.82 1.02; Si 2.33 -2.54 0.70"}}}, "+1": {"mean_from_its_crystal_eV": {"r²SCAN": 4.52, "r²SCAN+rVV10": 4.5, "PBEsol": 5.36}, "mean_from_the_free_atom_eV": {"r²SCAN": -2.98, "r²SCAN+rVV10": -3.46, "PBEsol": -3.42, "HSE06": -2.59, "DD-PBE0": -2.61}, "r²SCAN_lowest_sites": {"cell 1": {"from_its_crystal_eV": 5.16, "charge_correction_in_that_eV": 0.37, "film's_bonds_changed": {"broken": {"Si–N": 1}}, "neighbours_Å": "N 1.96, N 2.34, Si 2.43", "guest's_Bader_charge_e": 0.68, "cell's_moment_μB": 4.0, "guest's_Hirshfeld_moment_μB": 3.44, "highest_filled_level": {"over_the_film's_valence_edge_eV": 0.17, "share_on_the_guest": 0.48}, "lowest_empty_level": {"over_the_film's_valence_edge_eV": 1.81, "share_on_the_guest": 0.79}, "atoms_within_3.6_Å_of_the_guest_xyz": "N -0.72 0.40 1.78; N 0.19 -0.57 -2.26; Si -1.75 -1.66 0.25; O -2.97 -0.64 0.73; Si -2.46 0.28 1.99; N -1.90 -2.35 -1.30; Si -0.55 0.80 -3.19; N -1.00 2.23 -2.27; Si -0.67 -2.17 -2.45; O 2.87 -1.07 -1.44; Si 1.71 -1.60 -2.45; Si -0.65 -0.08 3.46; O -2.51 2.54 -0.15"}, "cell 2": {"from_its_crystal_eV": 3.89, "charge_correction_in_that_eV": 0.32, "film's_bonds_changed": {"broken": {"Si–N": 3, "Si–O": 1}, "made": {"Si–N": 1, "Si–O": 2}}, "neighbours_Å": "N 1.98, N 2.12, Si 2.42", "guest's_Bader_charge_e": 0.83, "cell's_moment_μB": 4.0, "guest's_Hirshfeld_moment_μB": 3.32, "highest_filled_level": {"over_the_film's_valence_edge_eV": 0.53, "share_on_the_guest": 0.47}, "lowest_empty_level": {"over_the_film's_valence_edge_eV": 1.78, "share_on_the_guest": 0.75}, "atoms_within_3.6_Å_of_the_guest_xyz": "N 1.32 -1.48 0.02; N -1.81 1.09 -0.12; Si 1.53 1.14 1.50; O 0.29 1.21 2.57; Si -2.43 1.10 -1.69; O 1.28 0.79 -2.83; N 0.33 2.87 -1.47; Si 2.21 -1.90 -1.42; O -1.15 -1.58 -2.83; Si -2.92 1.42 1.15; O 2.62 0.22 2.27; O -1.36 1.47 -2.86; Si 0.20 2.02 -2.92"}}}, "+2": {"mean_from_its_crystal_eV": {"r²SCAN": 6.1, "r²SCAN+rVV10": 6.0, "PBEsol": 6.76}, "mean_from_the_free_atom_eV": {"r²SCAN": -1.41, "r²SCAN+rVV10": -1.96, "PBEsol": -2.03, "HSE06": -1.15, "DD-PBE0": -1.26}, "r²SCAN_lowest_sites": {"cell 1": {"from_its_crystal_eV": 6.55, "charge_correction_in_that_eV": 1.22, "film's_bonds_changed": {"broken": {"Si–N": 1}, "made": {"Si–O": 1}}, "neighbours_Å": "N 2.02, N 2.31, O 2.62, N 2.74", "guest's_Bader_charge_e": 1.23, "cell's_moment_μB": 5.0, "guest's_Hirshfeld_moment_μB": 4.25, "highest_filled_level": {"over_the_film's_valence_edge_eV": -0.31, "share_on_the_guest": 0.57}, "lowest_empty_level": {"over_the_film's_valence_edge_eV": 1.75, "share_on_the_guest": 0.72}, "atoms_within_3.6_Å_of_the_guest_xyz": "N -0.37 -1.52 1.27; N -0.56 1.18 -1.91; O -2.16 1.47 0.10; N 0.52 -1.63 -2.14; Si -0.16 -0.28 -2.95; O 0.27 0.23 3.05; Si -2.30 1.47 -1.54; Si -1.48 -2.69 0.69; Si -0.31 -1.27 2.99"}, "cell 2": {"from_its_crystal_eV": 5.64, "charge_correction_in_that_eV": 1.28, "film's_bonds_changed": {"broken": {"Si–N": 3, "Si–O": 1}, "made": {"Si–N": 1, "Si–O": 2}}, "neighbours_Å": "N 1.91, N 2.06, Si 2.44, N 2.56", "guest's_Bader_charge_e": 1.0, "cell's_moment_μB": 3.0, "guest's_Hirshfeld_moment_μB": 2.45, "lowest_empty_level": {"over_the_film's_valence_edge_eV": 0.35, "share_on_the_guest": 0.71}, "atoms_within_3.6_Å_of_the_guest_xyz": "N 1.00 -1.62 0.22; N -1.95 0.64 0.12; Si 1.38 0.86 1.82; N 0.14 2.32 -1.07; O 1.09 0.40 -2.58; O 0.09 0.81 2.80; Si -2.65 0.70 -1.46; Si 0.02 1.64 -2.66; Si 1.95 -2.19 -1.22; O -1.55 1.11 -2.59; Si 1.40 3.11 -0.09; N 2.06 2.38 1.34; O -1.37 -1.90 -2.59; O 2.45 -0.11 2.53; Si -3.09 0.96 1.42"}}}, "+3": {"mean_from_its_crystal_eV": {"r²SCAN": 8.74, "r²SCAN+rVV10": 8.6, "PBEsol": 8.92}, "mean_from_the_free_atom_eV": {"r²SCAN": 1.24, "r²SCAN+rVV10": 0.64, "PBEsol": 0.13, "HSE06": 1.36, "DD-PBE0": 1.32}, "r²SCAN_lowest_sites": {"cell 1": {"from_its_crystal_eV": 9.01, "charge_correction_in_that_eV": 2.79, "film's_bonds_changed": {"broken": {"Si–N": 1}, "made": {"Si–O": 1}}, "neighbours_Å": "N 1.98, N 2.13, N 2.25, O 2.52", "guest's_Bader_charge_e": 1.62, "cell's_moment_μB": 4.0, "guest's_Hirshfeld_moment_μB": 3.33, "highest_filled_level": {"over_the_film's_valence_edge_eV": -1.56, "share_on_the_guest": 0.44}, "lowest_empty_level": {"over_the_film's_valence_edge_eV": -0.1, "share_on_the_guest": 0.77}, "atoms_within_3.6_Å_of_the_guest_xyz": "N -0.29 -1.24 1.52; N 0.58 -1.20 -1.66; N -0.44 1.45 -1.67; O -1.90 1.60 0.43; Si -0.08 0.06 -2.75; Si -1.41 -2.46 1.02; Si -2.15 1.73 -1.23; N -1.41 -2.93 -0.62; O 0.40 0.53 3.30; Si -0.20 -2.86 -1.81; Si -0.18 -0.97 3.27; O -3.04 0.42 -1.61"}, "cell 2": {"from_its_crystal_eV": 8.48, "charge_correction_in_that_eV": 2.81, "film's_bonds_changed": {"broken": {"Si–N": 3, "Si–O": 1}, "made": {"Si–O": 2}}, "neighbours_Å": "N 1.72, N 1.94, N 2.13, Si 2.43", "guest's_Bader_charge_e": 1.17, "cell's_moment_μB": 0, "highest_filled_level": {"over_the_film's_valence_edge_eV": -1.75, "share_on_the_guest": 0.67}, "lowest_empty_level": {"over_the_film's_valence_edge_eV": -0.24, "share_on_the_guest": 0.54}, "atoms_within_3.6_Å_of_the_guest_xyz": "N 0.75 -1.54 -0.17; N -1.87 0.35 0.36; N 0.34 1.90 -0.91; Si 1.45 0.35 1.92; Si 0.19 1.22 -2.53; O 1.32 0.07 -2.50; O -1.40 0.72 -2.36; Si -2.55 0.33 -1.26; Si 1.61 2.64 0.12; O 0.37 0.47 3.11; N 2.27 1.86 1.51; Si 2.00 -2.42 -1.03; Si -2.98 0.66 1.69; O -1.16 -2.33 -2.40; O 2.46 -0.83 2.44"}}}}, "doubts": ["Some of these results are doubtful; see the notes after them."], "notes_on_the_results": {"doubts": ["No lower charge than the stablest was tried.", "At charge +2, the cells' sites rank quite differently in DD-PBE0 than in r²SCAN, so the mean there is probably too high, and its levels unsure.", "At charge +3, the cells' sites rank quite differently in DD-PBE0 than in r²SCAN, so the mean there is probably too high, and its levels unsure."]}, "run_times": ["the guest's starting places, by geometry alone, 2 runs: 9 to 25 s each on 4 vCPUs (AMD EPYC 9755).", "relaxations with a learned potential, and not DFT, 16 runs (111 atoms): 3 to 16 s each on one shared H100.", "relaxations at each charge, in r²SCAN at the searches' cutoff, in our DFT code, 2 runs (111 atoms): 267 to 285 s each on one H100.", "single points in r²SCAN, then r²SCAN+rVV10, then PBEsol, with the search for lower states, in our DFT code, 10 runs (110 to 111 atoms): 59 to 843 s each on 8 vCPUs (AMD EPYC, AMD EPYC 9755).", "single points in HSE06, then DD-PBE0, with the search for lower states, in our DFT code, 2 runs (110 atoms): 13 s each on one H200.", "single points in HSE06, then DD-PBE0, with the search for lower states, in our DFT code, 8 runs (111 atoms): 27 to 64 s each on one H100.", "relaxations of the film with the guest taken out, in r²SCAN at the searches' cutoff, in our DFT code, 2 runs (110 atoms): 270 to 400 s each on 4 vCPUs (AMD EPYC 9755).", "relaxations at each charge, in r²SCAN at the searches' cutoff, in our DFT code (111 atoms): 1,640 s on 4 vCPUs (AMD EPYC 9755).", "single points in r²SCAN, with the search for lower states, in our DFT code (110 atoms): 191 s on 8 vCPUs (AMD EPYC 9755).", "the free atom in r²SCAN, in our DFT code (1 atoms): 25 s on 8 vCPUs (AMD EPYC).", "the free atom in r²SCAN+rVV10, in our DFT code (1 atoms): 38 s on 8 vCPUs (AMD EPYC).", "the free atom in PBEsol, in our DFT code (1 atoms): 18 s on 8 vCPUs (AMD EPYC).", "the free atom in HSE06, in our DFT code (1 atoms): 29 s on 8 vCPUs (AMD EPYC).", "the free atom in DD-PBE0, in our DFT code (1 atoms): 46 s on 8 vCPUs (AMD EPYC 9755).", "the guest's own crystal, relaxed in r²SCAN, in our DFT code (2 atoms): 18 s on 8 vCPUs (AMD EPYC).", "the guest's own crystal, relaxed in r²SCAN+rVV10, in our DFT code (2 atoms): 19 s on 8 vCPUs (AMD EPYC).", "the guest's own crystal, relaxed in PBEsol, in our DFT code (2 atoms): 13 s on 8 vCPUs (AMD EPYC)."]}